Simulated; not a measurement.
{"guest": "Sn", "face": "TiSi(210)", "about": "Sn in place of Ti, from the face inwards. That bears on whether it gathers at the face of a growing film of TiSi, or is buried in it. The face was cut from the crystal with a = 6.52, b = 3.63, c = 4.99 Å, with Si and Ti outermost.", "method": "Plane-wave PAW DFT in VASP 6.6.1, with its usual datasets at 450 eV. rev-vdW-DF2 made the structures, from the proposals of the learned potential PET-MAD. RPBE, BEEF-vdW and r²SCAN+rVV10 are single points on those, with all lengths scaled to each one's own lattice. The face is an ideal one, in a small cell with no other defect, and energies are electronic unless they say otherwise. The slab is Ti40Si40, 10.6 Å thick with its lowest 24 atoms held, in a cell of 0.97 nm² by 24 Å. Its k-mesh is 2×2 shifted for structures and 3×4 shifted for energies, which are extrapolated from a Gaussian smearing of 0.2 eV, and have a dipole correction. The slab's runs have no spin, and each state was tested for a magnet from one start in rev-vdW-DF2. Against rev-vdW-DF2's, lengths are +1.0% in RPBE, +0.1% in BEEF-vdW, -0.2% in r²SCAN+rVV10. The guest is counted from solid α-Sn, and the atom that it replaces from solid Ti, which needn't be in equilibrium with this compound.", "search": "One Ti atom was replaced in each of 4 of its planes. At each site, PET-MAD relaxed 32 starts up to 1.5 Å off the site, and DFT the lowest one or two that stayed within 2.4 Å of it and left the other atoms on theirs. Any structure in which whole planes of the film had slid was set aside, even if lower, since these values are for the unfaulted film. The guest may be lower between the atoms, on top of the face, or where a neighbour has filled the site, none of which is sought here, and nor is any barrier.", "known_errors": ["Our check against measurements, mostly quoted ones, had only lone atoms in pure metals, with no halogen and only two on a lattice site. It added the interstitials' zero-point energies. For the deepest H's energy against the enthalpy of solution in the bulk, in 14 cases (H), rev-vdW-DF2 was off by a mean 0.11 eV (24% of their mean size), and by 21% in the changes between them, which met our mark. The first figure is 42% in RPBE, 52% in BEEF-vdW and 23% in r²SCAN+rVV10. For the face's state against the deepest, beside the enthalpy of segregation, in 15 cases (C, S, Si and H), rev-vdW-DF2 was off by a mean 0.29 eV (23% of their mean size), and by 56% in the changes between them, which missed our mark. The first figure is 25% in RPBE, 25% in BEEF-vdW and 30% in r²SCAN+rVV10. Those on a lattice site were off by 0.70 eV (50%) and 0.75 eV (79%), against measurements that we had marked beforehand as weak.", "In random samples, the differences between a case's states and tops moved by a mean 0.01 eV (1% of their mean size) and at most 0.10 eV, in 174 cases, with two more k-points each way in rev-vdW-DF2. Lone atoms' formation energies then moved by a mean 0.01 eV (1% of their mean size) and at most 0.14 eV, in 171 cases. The Bader charges' grid wasn't tested.", "Our DFT code, a second code with its own datasets, differed on the energies between states and tops by a mean 0.02 eV (1% of their mean size) and at most 0.14 eV, in 122 cases, and in r²SCAN+rVV10 by a mean 0.02 eV (1% of their mean size) and at most 0.15 eV, in 122 cases. It didn't repeat the formation energies.", "On lattice sites, a larger slab moved those differences in rev-vdW-DF2 by a mean 0.11 eV (13% of their mean size) and at most 0.53 eV, in 18 cases, and the formation energies by a mean 0.09 eV (5% of their mean size) and at most 0.59 eV, in 20 cases.", "Between the atoms, a larger slab moved those differences in rev-vdW-DF2 by a mean 0.08 eV (4% of their mean size) and at most 0.37 eV, in 9 cases, and the formation energies by a mean 0.05 eV (4% of their mean size) and at most 0.20 eV, in 9 cases.", "With three times the starts, on the same potential, 1 of 119 states and 1 of 15 tops were new or over 0.05 eV lower."], "sites": [{"site_under_the_outermost_atoms_Å": 0.4, "the_guest_lies": "beside or over the vacancy, rather than in it", "formation_energy_eV": {"rev-vdW-DF2": 1.76, "RPBE": 1.84, "BEEF-vdW": 1.82, "r²SCAN+rVV10": 2.12, "range": "0.36 eV, 19% of their mean size", "signs": "agree"}, "energy_over_that_at_5.1_Å_eV": {"rev-vdW-DF2": -2.8, "RPBE": -2.7, "BEEF-vdW": -2.83, "r²SCAN+rVV10": -2.77, "range": "0.13 eV, 5% of their mean size", "signs": "agree"}, "in_rev-vdW-DF2": {"move_off_the_site_Å": 1.31, "height_over_the_clean_face's_outermost_atoms_Å": 0.87, "nearest_neighbours_Å": {"Si": [2.83, 2.83, 2.89, 3.17], "Ti": [3.44]}, "bader_charge_e": 0.38, "largest_move_of_a_film_atom_Å": 0.16, "it_and_its_neighbours_Å": "Sn 0.00 0.00 0.87; Si -1.46 1.81 -0.74; Si 2.49 0.93 -0.11; Si -1.47 -2.31 -0.05; Si 0.83 -2.64 -0.69; Ti -2.97 -0.33 -0.84"}}, {"site_under_the_outermost_atoms_Å": 0.8, "the_guest_lies": "beside or over the vacancy, rather than in it", "formation_energy_eV": {"rev-vdW-DF2": 2.16, "RPBE": 2.23, "BEEF-vdW": 2.24, "r²SCAN+rVV10": 2.52, "range": "0.36 eV, 16% of their mean size", "signs": "agree"}, "energy_over_that_at_5.1_Å_eV": {"rev-vdW-DF2": -2.4, "RPBE": -2.31, "BEEF-vdW": -2.42, "r²SCAN+rVV10": -2.38, "range": "0.11 eV, 5% of their mean size", "signs": "agree"}, "in_rev-vdW-DF2": {"move_off_the_site_Å": 1.84, "height_over_the_clean_face's_outermost_atoms_Å": 0.99, "nearest_neighbours_Å": {"Si": [2.81, 2.88, 3.03, 3.05], "Ti": [3.38]}, "bader_charge_e": 0.23, "largest_move_of_a_film_atom_Å": 0.18, "it_and_its_neighbours_Å": "Sn 0.00 0.00 0.99; Si -0.69 2.51 -0.05; Si 1.71 -2.11 0.01; Si 2.48 0.05 -0.75; Si -2.29 -1.07 -0.72; Ti -0.66 -3.01 -0.40"}}, {"site_under_the_outermost_atoms_Å": 3.1, "the_guest_lies": "in the site", "formation_energy_eV": {"rev-vdW-DF2": 3.84, "RPBE": 3.91, "BEEF-vdW": 4.03, "r²SCAN+rVV10": 4.21, "range": "0.37 eV, 9% of their mean size", "signs": "agree"}, "energy_over_that_at_5.1_Å_eV": {"rev-vdW-DF2": -0.72, "RPBE": -0.63, "BEEF-vdW": -0.63, "r²SCAN+rVV10": -0.68, "range": "0.09 eV, 14% of their mean size", "signs": "agree"}, "in_rev-vdW-DF2": {"move_off_the_site_Å": 0.73, "height_over_the_clean_face's_outermost_atoms_Å": -2.43, "nearest_neighbours_Å": {"Si": [2.69, 2.71, 2.72, 2.81, 2.86, 3.25, 3.26], "Ti": [2.72, 2.96, 3.08, 3.1, 3.11, 3.26]}, "bader_charge_e": -0.01, "largest_move_of_a_film_atom_Å": 0.85, "it_and_its_neighbours_Å": "Sn 0.00 0.00 -2.43; Si -2.18 -1.24 -3.40; Si -0.53 2.65 -2.42; Si 1.86 -1.98 -2.56; Ti -0.31 1.42 -0.13; Si 0.37 -1.02 0.16; Si 2.70 0.11 -3.38; Ti -2.23 -1.07 -0.81; Ti 2.60 0.03 -0.78; Ti -0.52 -3.04 -2.68; Ti -2.78 1.38 -2.64; Si -1.95 0.55 -4.98; Ti 2.08 2.51 -2.61; Si 0.28 0.03 -5.68"}}, {"site_under_the_outermost_atoms_Å": 5.1, "the_guest_lies": "in the site", "formation_energy_eV": {"rev-vdW-DF2": 4.56, "RPBE": 4.54, "BEEF-vdW": 4.66, "r²SCAN+rVV10": 4.89, "range": "0.35 eV, 8% of their mean size", "signs": "agree"}, "in_rev-vdW-DF2": {"move_off_the_site_Å": 0.17, "height_over_the_clean_face's_outermost_atoms_Å": -5.15, "nearest_neighbours_Å": {"Si": [2.59, 2.68, 2.7, 2.74, 2.75, 2.9, 2.92], "Ti": [3.09, 3.11, 3.14]}, "bader_charge_e": 0.27, "largest_move_of_a_film_atom_Å": 0.2, "it_and_its_neighbours_Å": "Sn 0.00 0.00 -5.15; Si -1.61 1.93 -5.78; Si -1.49 -2.22 -4.97; Si 1.00 -0.97 -7.47; Si 0.03 -0.10 -2.41; Si 2.53 1.04 -4.90; Si 0.78 -2.72 -5.77; Si 0.98 1.99 -3.24; Ti -3.05 -0.26 -5.61; Ti -0.63 0.96 -8.04; Ti 0.75 3.02 -5.58"}}], "run_times": ["rev-vdW-DF2 single points on a crystal at several volumes in VASP, 3 runs (2 to 8 atoms): 444 to 549 s each on 16 vCPUs (AMD EPYC, Intel Xeon).", "RPBE single points on a crystal at several volumes in VASP, 3 runs (2 to 8 atoms): 39 to 211 s each on 16 vCPUs (AMD EPYC, Intel Xeon).", "BEEF-vdW single points on a crystal at several volumes in VASP, 3 runs (2 to 8 atoms): 406 to 566 s each on 16 vCPUs (AMD EPYC, Intel Xeon).", "r²SCAN+rVV10 single points on a crystal at several volumes in VASP, 3 runs (2 to 8 atoms): 160 to 863 s each on 16 vCPUs (AMD EPYC).", "a search with the learned potential PET-MAD, 5 runs (80 atoms): 31 to 83 s each on 16 vCPUs (AMD EPYC, Intel Xeon).", "rev-vdW-DF2 relaxation of a slab in VASP, with the learned potential PET-MAD choosing the steps, 8 runs (80 atoms): 752 to 5,591 s each on 16 vCPUs (AMD EPYC, Intel Xeon).", "rev-vdW-DF2 single point on a slab in VASP, with Bader's charges by critic2, 5 runs (80 atoms): 3,519 to 5,059 s each on 16 vCPUs (AMD EPYC, Intel Xeon).", "RPBE, BEEF-vdW and r²SCAN+rVV10 single points on a slab in VASP, 5 runs (80 atoms): 6,242 to 11,166 s each on 16 vCPUs (AMD EPYC, Intel Xeon).", "rev-vdW-DF2 test for spin in VASP, 5 runs (80 atoms): 1,394 to 8,993 s each on 16 vCPUs (AMD EPYC, Intel Xeon)."]}